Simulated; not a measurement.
{"film": "amorphous In–Y oxide (In:Y = 5:1)", "defect": "one added H", "series": "Added H atoms in amorphous In–Y oxide (In:Y = 5:1), from site to site", "method": "Plane-wave PAW DFT in our DFT code, at the one k-point (¼, ¼, ¼) and at the film's own fixed lattice. r²SCAN found the structures, with the middle of a smooth cutoff at 330 eV in the searches and then at 540 eV. HSE06, DD-PBE0 and HISS are single points at those structures, at 510 eV. DD-PBE0 has 1/ε∞ = 0.248 of exact exchange, by the film's calculated ε∞, and HISS is a double range-separated hybrid. An even number of electrons was relaxed without spin, and then tested for a lower magnetic state in r²SCAN, but in the hybrids only at saddles with a narrow gap. \"HSE06, relaxed\" is no single point, but has each structure converged again in HSE06. At each charge DFT relaxed starting structures about the site, and for a full shell that stayed there a learned potential proposed more. The lowest form at the site was taken, which needn't be the lowest in the cell. Where hops were searched, it then settled, step by step, into any lower minimum that it reaches with its electrons kept, either over less than 0.2 eV or, if that minimum is no hop away, by a way no higher than its lowest hop. Values are for the settled form unless they say otherwise. H was searched throughout one sphere, of radius 3.5 Å about an O, so its forms lie at different places. At +1 it's a hydroxyl. At −1 it was searched as H⁻ on metal, and separately as a hydroxyl beside two electrons that metals trap within 4.2 Å of the H, and a level takes the lower of those in each method unless it says otherwise. That second search mostly began by drawing two metals together as the O between them made way, or by making room for a lone pair on any Sn, Sb or Ge. It had no learned potential, hops or settling, so how fast its form arises is unknown, and charge 0 wasn't started from it. A formation energy has the Fermi level at the conduction edge, counts O from ½O₂ and H from ½H₂ at rest, and has Kumagai and Oba's correction for a charge's images. A level (q/q′) is the Fermi level at which those charges tie. Levels are counted from the same method's conduction edge in the perfect cell, with its atoms at rest, so a negative one is in the gap and a positive one in the band. That edge is at Γ, from a 2×2×2 mesh. Electrons that spread over more than a quarter of the atoms are the band's, and give no value. Atoms' shares and charges, lengths and harmonic wavenumbers are r²SCAN's. A free energy adds the ideal gas and three modes for each atom that comes or goes, and no other change in the film's vibrations or edges. To see whether the glass itself had relaxed, each full shell's form was undone, with any missing O put back in the best of up to 25 holes. A form one hop away wasn't, and may include such a gain. It's the end of one of the lowest few hops, and others may end lower. A metal counts as bonded to O and to H within 2.65 and 2.45 Å for In and 2.95 and 2.7 Å for Y. A bond to O is broken or made if it passes that by 0.15 Å on both sides. Coordinates are in Å from the O, the vacant site, the H or the middle of two H.", "film's_making": "The film is modelled by 6 cubic and periodic cells of 150 atoms, with no surface and no hydrogen of their own. They're fully oxidised (In at +3, Y at +3), so no cation dopes them, and they have no carriers. A learned potential cooled each from a melt, at 30 K/ps from 1,900 to 700 K, at no pressure. Its cations began mixed at random, and cells so small can't show whether they would separate. 2 more of this film's cells were dropped for beginning to crystallise. r²SCAN relaxed the cells to zero pressure, though a cube keeps a shear stress, mostly of 1 to 2 GPa, and aged them: it put a vacancy (neutral, and +2) or a proton at each O, or a hydride beside each metal atom, relaxed, undid that and relaxed again, and kept forms that were over 0.04 eV lower with no O–O or metal–metal bond. A wider search can still find lower ones. A sputtered or ALD film isn't made so, and its structure may differ.", "known_errors": "A random sample of defects was repeated, across some tens of amorphous oxides of In or Sn with various other cations. At the same structures, 34 r²SCAN levels differed in VASP by 0.03 eV, and 70 formation energies by 0.05 (root mean squares; 2 and 4% of the gap). From each method's conduction edge, 136 levels lay on average 0.53 eV higher in r²SCAN than in the RPA with G₀W₀'s edge, and 0.38 higher in HSE06 (20 and 14% of G₀W₀'s gap). DD-PBE0's and HISS's differed from the RPA's by 2 and 4% of it (root mean squares), though their gaps are 19 and 23% wider. None of those was a one-electron level, or that of a hydroxyl's own search. At 16 sites in ten oxides with other cations than In, Ga and Zn, about 50% more starts were added to r²SCAN's search for a hydroxyl at −1. Fourteen kept their energy within 0.05 eV. One came out 0.09 eV higher, and one 0.74 lower, which lowers its level by about a third of r²SCAN's gap. The following tests are of the same methods in amorphous In–Ga–Zn oxides. At 34 sites r²SCAN's search was repeated with twice the effort and another seed. Of their 60 forms, 49 kept their energy within 0.05 eV. Seven came out lower, by up to 0.4 eV (about 30% of r²SCAN's gap), and four higher, by up to 0.75. Forms in five compositions were relaxed again in cells eight times as large, in r²SCAN at the lower cutoff and with no new search. Some bare vacancies then gave their electrons to the band, and fell by 0.4 to 1.5 eV (30% of r²SCAN's gap or more), so the small cell can hold forms that a film wouldn't. They were all three neutral ones whose filled level lay within 0.3 eV of the conduction edge, three of 13 from there to 0.7, and seven of nine at +1 within 0.6, but none of 13 deeper forms. With electrons kept at the defect, 39 levels moved by 0.05 eV (root mean square; 4% of that gap), and 81 formation energies by 0.06, but 20 others, in which more than five atoms move over 0.5 Å, by 0.18 (15%). Those tests were made before the hydroxyl was searched at −1. With about twice the starts its energy stayed within 0.05 eV at 17 of 24 sites, fell at six, by up to 0.3 eV (about 25% of r²SCAN's gap), and rose at one, by 0.4. A site then also starts from the whole cell's other minima, which lowered about one in eight, by a median of 0.3 eV and up to 1.2. Others may be missed by as much. In cells eight times as large, 20 forms with two electrons trapped beside one H were relaxed again too. Five of the nine whose filled level lay over r²SCAN's conduction edge or within 0.3 eV of it gave them to the band, but none of 11 deeper ones. With their electrons kept, their levels moved by 0.05 eV (root mean square; 3% of r²SCAN's gap). With the hydroxyl, 13 r²SCAN levels differed in VASP by 0.02 eV (2% of the gap), and 11 lay on average 0.57 eV over the RPA's, HSE06's 0.36 over, DD-PBE0's 0.04 under and HISS's 0.06 over (19, 12, 1 and 2% of G₀W₀'s gap). The correction for images puts its whole charge at the H, which by a model of two point charges lowers its level by about 0.02 eV.", "lab_check": "Nothing that this method gives for defects in this film has been checked against measurements. Against six measured amorphous oxides with Sn or Mg, HSE06's gaps were on average 31% too narrow, and HISS's and DD-PBE0's 12 and 15% off (root mean squares). What follows is of the same method in oxides of In, Ga and Zn alone. We found no measured thermodynamic level or formation energy of this defect in an amorphous film, so those and their trends with composition are unchecked. r²SCAN and HSE06 make H a shallow donor in crystalline ZnO, In₂O₃ and β-Ga₂O₃, as H or muonium is observed to be, while DD-PBE0 and HISS put its (+1/−1) level 0.3 eV under β-Ga₂O₃'s conduction edge. In dense amorphous InGaZnO₄ each method makes the lowest H⁺ stabler than the lowest H⁻ up to the conduction edge, in all eight cells, and in HSE06 no neutral atom was stable at any of 58 sites, as measured carriers and muons imply. A hydroxyl beside two trapped electrons, which was searched after that check, is stabler than the cell's lowest H⁺ at the edge in one of them in DD-PBE0 and HISS, and in none in r²SCAN or HSE06. With no bar set, H⁻'s filled level there (at the 50 or so sites where it stood out from the valence band) was on average 27% shallower in HSE06 than a measured state that grows with H but may be OH's, and 3 to 6% deeper in HISS and DD-PBE0. Five of hydrogen's harmonic wavenumbers in crystalline ZnO and In₂O₃ were 5.3% from measured ones in r²SCAN (root mean square, with the stretches' anharmonicity taken out), which just misses our bar of 5%. HSE06's gap of amorphous InGaZnO₄ is 21% under measured ones, and DD-PBE0's and HISS's are 8 to 9% over.", "cell": {"atoms": "In50 Y10 O90", "side_Å": 12.65, "film's_density_g/cm³": 6.63}, "site": "cell 4, site 79, an O that was chosen at random, apart from its cell's others", "cell's_gap_eV": {"r²SCAN": 1.55, "HSE06": 2.44, "DD-PBE0": 3.12, "HISS": 3.29, "HSE06, relaxed": 2.51}, "calculated_static_permittivity_in_the_correction": 16.1, "charges": [{"charge": "+1", "starting_structures": "56, of which 8 went to another place or bonding", "hydrogen_is": "a hydroxyl", "hydrogen": [{"nearest_O_Å": 1.01, "next_O_Å": 1.58, "between_those_O_Å": 2.57, "nearest_O's_metals": "In at 2.15 Å (6 O), In at 2.22 Å (6 O)", "Bader_charge_e": 0.62}], "from_the_chosen_site_Å": 2.77, "film's_change": {"furthest_move": "O by 1.26 Å", "move_over_0.5_Å": "3 O", "bonds_broken": "2 In–O and 1 Y–O", "bonds_made": "1 In–O"}, "atoms_within_3.5_Å_xyz": "H 0.00 0.00 0.00; O 0.84 0.43 0.35; O -1.29 -0.41 -0.80; In 2.14 -0.97 -0.62; In 0.15 2.54 0.40; O -1.12 -0.86 2.28; In -2.61 -0.14 0.86; O -1.92 1.97 0.82; O 1.25 -2.48 0.88; In -1.25 0.92 -2.56; O 0.80 -2.14 -1.96; In 0.41 0.35 3.01; O 0.00 2.48 -1.83; In -1.36 -2.24 -1.83; In -0.95 -2.96 1.39; O 0.75 2.28 2.53; O 2.43 0.14 -2.50", "H's_wavenumbers_cm⁻¹": [2824, 1289, 934], "formation_energy_eV": {"r²SCAN": -1.01, "HSE06": -0.99, "DD-PBE0": -0.69, "HISS": -0.8, "HSE06, relaxed": -0.98}, "of_which_the_images'_correction_in_r²SCAN_eV": 0.07, "to_add_for_a_free_energy_eV": {"for its H, against 0.05 bar of H₂": {"100 °C": 0.43}}}, {"charge": "0", "searched_without": "any start from the hydroxyl beside trapped electrons, which with one electron may be a form too, and the lowest", "starting_structures": "2, of which 2 gave electrons to the conduction band", "no_form": "r²SCAN found none here, and the hybrids weren't tried."}, {"charge": "−1", "searched_as": "H⁻ on metal", "starting_structures": "45, of which 9 went to another place or bonding and 7 gave electrons to the conduction band", "hydrogen_is": "H on metal", "hydrogen": [{"nearest_O_Å": 2.369, "its_metals": "In at 1.83 Å (5 O), In at 1.87 Å (4 O)", "Bader_charge_e": -0.43}], "from_the_chosen_site_Å": 2.37, "film's_change": {"furthest_move": "O by 0.54 Å", "move_over_0.5_Å": "1 O", "bonds_broken": "2 In–O", "bonds_made": "1 In–O"}, "atoms_within_3.5_Å_xyz": "H 0.00 0.00 0.00; In -0.03 1.57 -0.94; In -0.02 -0.26 1.85; O 1.75 0.25 -1.57; O -1.38 -1.79 1.09; O -2.23 1.02 -0.59; O 1.91 -1.05 1.58; O -0.55 1.74 2.03; O -1.47 -1.39 -2.06; O 1.75 2.33 0.12; In -2.77 -1.06 -0.41; Y 3.17 0.42 0.44; In 2.02 -1.81 -1.89; O 1.11 -3.24 -0.39", "H's_wavenumbers_cm⁻¹": [1673, 988, 745], "highest_filled_Kohn–Sham_level_with_over_8%_on_H,_where_near_or_over_the_valence_edge_eV": {"r²SCAN": -0.92, "HSE06": -1.67, "DD-PBE0": -2.34, "HISS": -2.39, "HSE06, relaxed": -1.73}, "formation_energy_eV": {"r²SCAN": 1.56, "HSE06": 1.44, "DD-PBE0": 1.13, "HISS": 1.09, "HSE06, relaxed": 1.4}, "of_which_the_images'_correction_in_r²SCAN_eV": 0.08, "a_lower_form_one_hop_away": {"hop": "H moves among the metals", "barrier_in_r²SCAN_eV": 0.8, "formation_energy_eV": {"r²SCAN": 1.47, "HSE06": 1.3, "DD-PBE0": 1.0, "HISS": 0.93, "HSE06, relaxed": 1.23}}, "to_add_for_a_free_energy_eV": {"for its H, against 0.05 bar of H₂": {"100 °C": 0.33, "250 °C": 0.45}}}, {"charge": "−1", "searched_as": "a hydroxyl beside two trapped electrons", "starting_structures": "92, of which 47 gave electrons to the conduction band, 6 went to another place or bonding and 7 trapped their charge elsewhere in the film. The structure given was relaxed from a minimum of another search in this cell", "hydrogen_is": "a hydroxyl", "hydrogen": [{"nearest_O_Å": 0.992, "next_O_Å": 1.65, "between_those_O_Å": 2.63, "nearest_O's_metals": "In at 2.28 Å (5 O), In at 2.30 Å (6 O), Y at 2.46 Å (6 O)", "Bader_charge_e": 0.59}], "trapped_electrons": {"of_the_highest_filled_level": "In with 3 O has 24% (and gains 0.80 e), In with 5 O has 10% (and gains 0.27 e)", "closest_of_those_metals": "In–In at 2.88 Å, against 3.05 in the perfect film"}, "from_the_chosen_site_Å": 3.07, "film's_change": {"furthest_move": "O by 2.45 Å", "move_over_0.5_Å": "14 O and 6 In", "bonds_broken": "14 In–O and 1 Y–O", "bonds_made": "13 In–O and 1 Y–O"}, "atoms_within_3.5_Å_xyz": "H 0.00 0.00 0.00; O -0.16 0.40 -0.90; O 0.38 -0.38 1.56; In -1.86 0.27 1.63; In 2.37 -0.57 0.55; In 1.04 2.33 -0.77; In -0.23 -1.09 -2.66; Y -2.52 0.78 -1.48; O 2.76 1.30 -0.16; O 1.97 -2.47 -0.23; O -1.81 -1.95 1.78; O -2.24 -1.34 -1.90; O -2.56 1.92 0.52; O 0.39 3.10 1.00; In 0.13 -2.81 1.91", "H's_wavenumbers_cm⁻¹": [3112, 1150, 936], "trapped_electrons'_Kohn–Sham_level_eV": {"r²SCAN": -0.61, "HSE06": -1.15, "DD-PBE0": -1.8, "HISS": -1.64, "HSE06, relaxed": -1.26}, "formation_energy_eV": {"r²SCAN": 0.45, "HSE06": 0.25, "DD-PBE0": -0.05, "HISS": 0.09, "HSE06, relaxed": 0.19}, "of_which_the_images'_correction_in_r²SCAN_eV": 0.06, "relaxed_at_+1,_in_r²SCAN_at_the_lower_cutoff": {"over_the_form_given_at_+1_eV": 1.1, "film's_furthest_atom_from_its_first_place_Å": 2.57}}], "level_(+1/−1)_from_the_conduction_edge_eV": {"r²SCAN": 0.73, "HSE06": 0.62, "DD-PBE0": 0.32, "HISS": 0.44, "HSE06, relaxed": 0.58}, "that_level_with_each_form_at_−1_eV": {"searched as H⁻ on metal": {"r²SCAN": 1.28, "HSE06": 1.22, "DD-PBE0": 0.91, "HISS": 0.94, "HSE06, relaxed": 1.19}, "searched as a hydroxyl beside two trapped electrons": {"r²SCAN": 0.73, "HSE06": 0.62, "DD-PBE0": 0.32, "HISS": 0.44, "HSE06, relaxed": 0.58}}, "that_level_with_the_lower_forms_one_hop_away_eV": {"r²SCAN": 0.73, "HSE06": 0.62, "DD-PBE0": 0.32, "HISS": 0.44, "HSE06, relaxed": 0.58}, "stable_charge_at_the_conduction_edge,_before_any_hop": {"r²SCAN": "+1", "HSE06": "+1", "DD-PBE0": "+1", "HISS": "+1", "HSE06, relaxed": "+1"}, "those_methods_agree_on_it": true, "notes": ["At charge +1, the film doesn't go back once the defect is undone, but in r²SCAN stays 0.08 eV over where it began.", "In the second form at −1, the film doesn't go back once the defect is undone, but in r²SCAN stays 0.84 eV over where it began."], "note_on_the_runs": "A run of rough relaxations has up to four, with the time of all and the steps of the longest.", "run_times": ["rough r²SCAN relaxations of a search, in our DFT code, 59 runs (150 to 151 atoms): 66 to 1,594 s each on 4 vCPUs (AMD EPYC, AMD EPYC 9755, Intel Xeon).", "relaxations with a learned potential, and not DFT, 2 runs (151 atoms): 6 to 7 s each on one shared H100.", "r²SCAN relaxation and single point, in our DFT code, 6 runs (150 to 151 atoms): 184 to 347 s each on 8 vCPUs (AMD EPYC, AMD EPYC 9755, Intel Xeon).", "single points in HSE06, DD-PBE0, HISS, with the search for lower states, in our DFT code, 4 runs (150 to 151 atoms): 42 to 52 s each on one H100.", "HSE06 relaxation and single point, in our DFT code, 4 runs (150 to 151 atoms): 20 to 31 s each on one H100.", "r²SCAN force constants by finite differences, in our DFT code, 3 runs (151 atoms): 266 to 508 s each on 8 vCPUs (AMD EPYC 9755, Intel Xeon 6975P-C).", "the molecule H₂ in each method, in our DFT code (2 atoms): 56 s on one H200.", "single points in r²SCAN, HSE06, DD-PBE0, HISS, with the search for lower states, in our DFT code (150 atoms): 124 s on one H100.", "single points in HSE06, with the search for lower states, in our DFT code (150 atoms): 35 s on one H100."]}